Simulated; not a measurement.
{"formula": "InGa2Sb3", "space_group": "Cc", "property": "surface energy and band edges", "of": {"face": "(0 2 1)", "terminations": ["Ga, with Sb at 0.51 Å beneath it as cut", "Sb, with Ga at 0.46 Å beneath it as cut"]}, "method": {"name": "r²SCAN+rVV10 on a slab, with HSE06 for the band edges that are marked so", "program": "dft", "known_error": "We haven't tested such a face's values against measurement."}, "notes": ["The cut breaks 5.4 Ga–Sb (2.64 to 2.66 Å) and 4.0 In–Sb (2.80 to 2.81 Å) bonds per nm², for the two new faces together.", "The slab's two sides differ, so its energy and stress are their means, and any pair of numbers is in the order of the terminations.", "The slab is bare and stoichiometric. A learned potential (PET-OMat) chose its cut and starting positions, from which r²SCAN+rVV10 relaxed it, with its middle held. A reconstruction may have been missed.", "The remaining notes are on the crystal's structure and ground state.", "The ground state's two gaps alone don't show whether spin–orbit coupling has inverted the bands.", "With spin–orbit coupling a gap in r²SCAN+rVV10 is usually too narrow, unless the bands are inverted, so it needn't be nearer the real one than the gap without."], "caution": "Some of these results are doubtful; see the notes after them.", "values": {"mean_surface_energy_J_per_m2": 0.71, "ionisation_energy_eV": null, "electron_affinity_eV": null, "mean_tensile_surface_stress_averaged_over_directions_N_per_m": 0.5, "outer_atoms_move_out_from_slab_middle_A": [{"Ga": -0.89}, {"Sb": 0.01}]}, "structure": {"cell": {"a": 7.64, "b": 13.249, "c": 7.629, "beta": 109.3}, "sites": [["In", "4a", 0, 0.0855, 0], ["Ga", "4a", 0.0002, 0.4168, -0.0002], ["Ga", "4a", 0.4995, 0.246, 0.9993], ["Sb", "4a", 0.3652, 0.4079, 0.1119], ["Sb", "4a", 0.3684, 0.2412, 0.6294], ["Sb", "4a", 0.3898, 0.0817, 0.1312]], "relaxed_in": "r²SCAN+rVV10", "starting_structure": "a calculated one from the Alexandria database", "slab": {"atoms": 60, "thickness_A": 24.4, "surface_cell": {"a": 7.64, "b": 9.87, "gamma": 97.6}}}, "ground_state": {"method": "r²SCAN+rVV10", "program": "dft", "energy_above_hull_meV_per_atom": 7, "magnetic_order": "none"}, "notes_on_the_results": {"notes": ["Once relaxed, the slab seems to have an electric field inside, which tilts its levels from one face to the other. So its levels are unreliable, and aren't given as values.", "Relaxing forms new In–Ga bonds of 2.66 Å.", "It moves Ga atoms by up to 1.3 Å, so the values are of a face that has rearranged, and may no longer end as it was cut.", "The values leave out spin–orbit coupling, which takes the crystal's gap from 0.32 to 0.10 eV, and can move both band edges. If it inverts the bands, the real face may have states that cross the gap.", "Another cut of this face gives 0.71 J/m², as the mean of its two sides.", "The remaining notes are on the crystal's structure and ground state.", "In r²SCAN+rVV10, a gap as narrow as this crystal's is often half the real one, or less."]}, "run_times": {"this_property": ["The learned potential PET-OMat, first guess at the structure, which DFT may not use (12 atoms): 8 s on 4 vCPUs (Intel Xeon).", "The learned potential PET-OMat, screening and relaxations of candidate slabs, 5 runs (at most 128 atoms): from 48 s (1 face) to 4.6 min (14 faces) on 16 vCPUs, summing to 9.3 min.", "r²SCAN+rVV10 relaxation in a fixed cell, 6 runs (9 k-points, cell with vacuum): from 29 s (24 atoms, 4 steps) to 1.9 min (60 atoms, 7 steps) on 16 vCPUs, summing to 7.2 min.", "r²SCAN+rVV10 single point, 8 runs: from 15 s (12 atoms, 80 k-points) to 6.8 min (12 atoms, 672 k-points) on 4 vCPUs, summing to 16 min.", "r²SCAN+rVV10 single point (36 atoms, 16 k-points, cell with vacuum): 4 s on one H100 GPU.", "r²SCAN+rVV10 single point, 25 runs: from 14 s (12 atoms, 96 k-points) to 7.5 min (72 atoms, 32 k-points, cell with vacuum) on 16 vCPUs (AMD EPYC), summing to 45 min.", "r²SCAN+rVV10 single point with band energies, 3 runs (cell with vacuum): from 75 s (36 atoms, 16 k-points, bands at 20 k-points) to 4.7 min (60 atoms, 12 k-points, bands at 17 k-points) on 16 vCPUs (AMD EPYC), summing to 9.1 min.", "r²SCAN+rVV10 single point with band energies, 2 runs (12 atoms, bands at 1 k-point): 18 s (36 k-points) and 21 s (4×4×4 k-mesh) on 4 vCPUs.", "HSE06 single point with band energies (12 atoms, 36 k-points, bands at 1 k-point): 40 s on 16 vCPUs (AMD EPYC).", "HSE06 single point, 3 runs (cell with vacuum): from 11 min (24 atoms, 9 k-points) to 35 min (36 atoms, 6 k-points) on 16 vCPUs (AMD EPYC), summing to 80 min.", "Together these used 42 vCPU-hours and 4 s of an H100.", "These runs were for 8 cuts of its faces together."]}}